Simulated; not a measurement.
{"formula": "Co3RhSe8", "space_group": "C2/m", "property": "orbital make-up of the electronic states", "method": {"name": "r²SCAN+rVV10, with Löwdin's projections of the states", "program": "our DFT code", "known_error": "In our tests on 61 crystals, our DFT code and VASP agreed within 0.05 eV on a centre and 1 point on a share nine times in ten, but another choice of orbitals often changes a share by 10 to 60% of itself, and typically moves a centre by 0.1 eV, or by 0.3 for an early metal's d and 0.7 for a metal's p."}, "notes": ["Our DFT code projects the states on free atoms' orbitals, made orthogonal by Löwdin's method, and our own script averages over energy, so counts and shares are approximate.", "A shell's centre is the mean energy of the middle 80% of its filled states, over all its element's atoms, and its marks are the means around their 10% and 90% points. Its count includes its share of the bonds, so a formally empty shell has one too.", "Energies are from the Fermi level, and states are counted down to −12 eV, or −17 for Se 4p. A shell may have gaps between its marks, so its centre is a mean and needn't be a level. Weight in a distant band can pull a mark far out, and the centre too.", "Densities of states are of both spins, and are converged to about 5%, except beside narrow peaks and in dips. Those at the Fermi level are averaged over about 0.1 eV, so beside a steep edge they take in its tail.", "The rest of the states lies in shells that aren't named, such as most elements' outer s, or in no orbital, as between the atoms. Most metals' empty p shells aren't projected on, so their neighbours' counts and shares take in part of that weight.", "These states are calculated without spin–orbit coupling, which would split Se 4p."], "values": {"filled_shells": {"Co 3d": {"electrons_per_atom": 7.7, "centre_eV": -1.67, "lower_mark_eV": -3.8, "upper_mark_eV": -0.5}, "Rh 4d": {"electrons_per_atom": 7.9, "centre_eV": -2.72, "lower_mark_eV": -5.2, "upper_mark_eV": -0.8}, "Se 4p": {"electrons_per_atom": 4.3, "centre_eV": -3.43, "lower_mark_eV": -5.8, "upper_mark_eV": -0.8}}, "states_at_the_fermi_level_per_eV_per_atom": 0.62, "mean_states_per_eV_per_atom_in_ranges_from_the_fermi_level": {"−1.5 to 0 eV": 1.27, "−0.3 to 0 eV": 0.67, "0 to 0.3 eV": 0.52, "0 to 1.5 eV": 0.32}, "shares_at_the_fermi_level_percent": {"Se 4p": 62, "Co 3d": 28, "Rh 4d": 7, "the rest": 3}, "states_at_the_fermi_level_per_eV_per_atom_of_its_element": {"Co 3d": 0.7, "Rh 4d": 0.53, "Se 4p": 0.57}}, "structure": {"cell": {"a": 10.276, "b": 7.004, "c": 7.948, "beta": 130.32}, "sites": [["Co", "2a", 0, 0, 0], ["Co", "4f", 0.25, 0.25, 0.5], ["Rh", "2b", 0, 0.5, 0], ["Se", "4i", 0.0468, 0, 0.3335], ["Se", "4i", 0.4514, 0, 0.6547], ["Se", "8j", 0.2114, 0.2411, 0.1727]], "relaxed_in": "r²SCAN+rVV10", "starting_structure": "a calculated one from the Alexandria database"}, "ground_state": {"method": "r²SCAN+rVV10", "program": "our DFT code", "energy_above_hull_meV_per_atom": 68, "magnetic_order": "none"}, "notes_on_the_results": {"notes": ["Within 1.5 eV of the Fermi level the density of states, per eV and atom and averaged over about 0.1 eV, is highest (2.23) at −1.10 eV. It stays above half of that from −1.33 to −0.53 eV. Within 1.5 eV of the Fermi level it is lowest (0.098) at +1.00 eV."]}, "run_times": {"this_property": ["Our DFT code, r²SCAN+rVV10 single point with density of states (12 atoms, 7×7×7 k-mesh, 13×13×13 k-mesh for the density of states): 62 s on 16 vCPUs (AMD EPYC)."]}}